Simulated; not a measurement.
{"formula": "BaAg2AsS4", "space_group": "I222", "property": "magnetic moments under pressure", "method": {"name": "r²SCAN+rVV10, from cells of slightly less and more volume with the shape and atoms relaxed, at 0 K", "program": "dft", "known_error": "In our tests of r²SCAN on three strongly magnetic metals, the net moment's fall with pressure was within 12% of the measured one in two of them, but three times too small in YFe₂, and in 29 crystals whose d ln m/d ln V was 1 or more, another meta-GGA found no magnetic order in half, and typically differed by a factor of two in the rest."}, "caution": "Some of these results are doubtful; see the notes after them.", "values": {"log_moment_slope_with_log_volume": 0.45, "hydrostatic_bulk_modulus_GPa": 42.1}, "structure": {"cell": {"a": 6.737, "b": 7.07, "c": 8.031}, "sites": [["Ag", "4i", 0, 0, 0.3075], ["Ba", "2b", 0.5, 0, 0], ["As", "2d", 0, 0.5, 0], ["S", "8k", 0.1959, 0.3065, 0.1666]], "relaxed_in": "r²SCAN+rVV10", "starting_structure": "a calculated one from the Alexandria database"}, "ground_state": {"method": "r²SCAN+rVV10", "program": "dft", "energy_above_hull_meV_per_atom": 96, "magnetic_order": "ferromagnetic", "kind_of_order_is_decided_in_this_method": false}, "notes_on_the_results": {"notes": ["With 2% less and more volume (steps of 0.02 in ln V), and the shape and atoms relaxed, in the same magnetic order, the pressure changes by +0.89 and −0.79 GPa, which is a bulk modulus of 42.1 GPa. Each 1% of volume changes a by 0.05%, b by 0.42% and c by 0.52%.", "The integral of the spin density's size, which is 0.13 μB per atom, changes by −0.98% when squeezed and by +0.80% when stretched, so d ln m/d ln V is 0.45. The net moment changes by −0.007 and +0.005 μB per formula unit.", "In this method a strain lowers the structure's energy, so it is mechanically unstable, and these results are for it with its symmetry kept.", "The remaining notes are on the crystal's structure and ground state.", "The magnetic order is undecided, since a rougher run with opposed spins, which are slight within the atomic spheres, ended near or below parallel spins and wasn't followed up. DFT often gives a metal weak moments that the real one lacks, so this one's may not be real."]}, "run_times": {"this_property": ["r²SCAN+rVV10 relaxation in a fixed cell, 8 runs (8 atoms, 500 k-points, spin-polarised): from 23 s (2 steps) to 38 s (3 steps) on 16 vCPUs (AMD EPYC), summing to 4.0 min."]}}